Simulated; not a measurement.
{"formula": "Ca4Bi2O", "space_group": "I4/mmm", "property": "effective masses", "method": {"name": "r²SCAN+rVV10 without spin–orbit coupling or phonons, as the bare bands' conductivity masses, averaged over each edge's carriers at 300 K", "program": "The DFT code and BoltzTraP2 26.3.1", "known_error": "Without spin–orbit coupling, masses in compounds of Tl, Pb, Bi, Po or At can be far off, and in our tests on two lead chalcogenides were about four times the measured ones or more."}, "notes": ["A carrier's mass is the harmonic mean over directions.", "The distance to the next band is the least at one k-point, among the states within 0.1 eV of the edge.", "Spin–orbit coupling on its heavy atoms can change the masses markedly.", "Coordinates of k are in the reciprocal axes of the conventional cell.", "The remaining notes are on the crystal's structure and ground state.", "Without spin–orbit coupling, the gap in r²SCAN+rVV10 of a compound of Pb, Bi or Po can be far wider than the real one, as it is in PbTe and Bi₂Te₃.", "With spin–orbit coupling a gap in r²SCAN+rVV10 is usually too narrow, so it needn't be nearer the real one than the gap without."], "structure": {"cell": {"a": 4.714, "c": 16.432}, "sites": [["Ca", "4c", 0, 0.5, 0], ["Ca", "4e", 0, 0, 0.1632], ["Bi", "4e", 0, 0, 0.3594], ["O", "2a", 0, 0, 0]], "relaxed_in": "r²SCAN+rVV10", "starting_structure": "a calculated one from the Open Quantum Materials Database"}, "values": {"electron_mass_mₑ": 0.26, "electron_masses_by_direction_mₑ": {"in the ab plane": 0.19, "along c": 1.1}, "electron_density_of_states_mass_mₑ": 0.32, "effective_density_of_conduction_states_at_300_K_per_cm3": 4.6e+18, "conduction_bottom_at": "zone-boundary point k = (0, 0, 1)", "distance_to_the_next_conduction_band_eV": 0.38, "hole_mass_mₑ": 0.36, "hole_masses_by_direction_mₑ": {"in the ab plane": 0.3, "along c": 0.63}, "hole_density_of_states_mass_mₑ": 0.68, "effective_density_of_valence_states_at_300_K_per_cm3": 1.4e+19, "valence_top_at": "Γ", "distance_to_the_next_valence_band_eV": 0.0}, "ground_state": {"method": "r²SCAN+rVV10", "program": "dft", "energy_above_hull_meV_per_atom": 0, "magnetic_order": "none"}, "notes_on_the_results": {"notes": ["Two bands meet at the valence top.", "The remaining notes are on the crystal's structure and ground state.", "The crystal's relaxation began in space group I4mm with 7 atoms in the primitive cell, and ended within 0.03 Å of the higher symmetry of space group I4/mmm."]}, "run_times": {"this_property": ["r²SCAN+rVV10 single point with band energies, 3 runs (7 atoms, 75 k-points): from 7 s (bands at 38 k-points) to 10 s (bands at 1 k-point) on 4 vCPUs, summing to 27 s.", "r²SCAN+rVV10 single point with band energies, 4 runs (7 atoms, 75 k-points): from 9 s to 13 s (both of those: bands at 320 k-points) on 16 vCPUs (AMD EPYC), summing to 45 s.", "BoltzTraP2, band interpolation and Boltzmann transport (7 atoms, 5 bands, 454 irreducible k-points): 11 s on 4 vCPUs (AMD EPYC).", "Together these used 15 vCPU-minutes."]}}